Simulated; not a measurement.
{"material": "amorphous Al₇₅Ba₂₀Si₅ oxide", "family": "optical oxide films and glasses", "design": {"base": "Al", "second": "Ba", "second_percent": 20, "third": "Si", "third_percent": 5, "fourth": null, "fourth_percent": 0}, "nominal_atomic_percent": {"Al": 30.93, "Ba": 8.25, "O": 58.76, "Si": 2.06}, "method": "One cell of this glass, which learned potentials quenched from the melt and DFT then relaxed. One cell's values scatter about the glass's. Springs kept the hot anions from pairing. So fast a quench leaves more disorder than a real glass has, and the composition may really crystallise or unmix. VASP then calculated the cells in r²SCAN+rVV10 at one k-point, without spin. A cell counts as relaxed if no force is over 0.15 eV/Å. A learned potential proposes how the ions follow a strain or a field, and directions in which it slides are pinned. That can leave one cell's modulus a fifth too high. The moduli are Voigt's averages, an upper bound. Neighbours are counted within 1.32 times the cation's usual distance to its three nearest anions, and their means are over the cations. The mean bond length averages each kind of bond's median. The formation energy is from the elements' crystals and molecules, whose runs had their own cutoff and k-meshes, with no correction. The electrons' responses are plain r²SCAN's. The spectrum is of independent electrons on a finer mesh, with the empty bands raised by HSE06's shift. Tauc's line is fitted where α is 30,000 to 200,000 per cm, and no gap is given where it ends well below the cells' lowest transitions. The index is at 633 nm, from ε∞ in a finite field, with that spectrum's dispersion.", "check_against_measurements": {"summary": "Against measurements on dense films and bulk glasses of oxides and oxynitrides, this method's mean error, and its root-mean-square error in a change, were: density 1% low and 5% (45 cases); Young's modulus 18% low and 21% (29 cases); index 1% high and 3% (34 cases); dielectric constant κ 3% low and 37% (76 cases); Tauc gap 13% low and 23% (31 cases, and 1 with no value). Over amorphous materials of all sorts, they were 1% high and 2% for 50 bond lengths, and 1% high and 13% for 53 coordination numbers. No formation energy or thermal conductivity was compared.", "properties": {"density": {"bar": "met", "least_change_taken_as_resolved": "12%"}, "Young's modulus": {"bar": "missed, with an error in a change of 21% (23% among films), against a bar of 11% and 64% for predicting no change", "least_change_taken_as_resolved": "26%"}, "refractive index": {"bar": "missed, with an error in a change of 4.1% among films, against a bar of 3.5% and 19% for predicting no change", "least_change_taken_as_resolved": "7%"}, "dielectric constant κ": {"bar": "missed, with an error in a change of 37% (45% among films), against a bar of 15% and 90% for predicting no change", "least_change_taken_as_resolved": "57%"}, "Tauc gap": {"bar": "missed, with an error in a change of 23%, against a bar of 9% and 39% for predicting no change", "least_change_taken_as_resolved": "26%"}, "mean bond length": {"bar": "missed, with an error in a change of 2.7% among films, against a bar of 2% and 22% for predicting no change", "least_change_taken_as_resolved": "4%"}, "mean coordination number": {"bar": "missed, with an error in a change of 13% (15% among films), against a bar of 10% and 69% for predicting no change", "least_change_taken_as_resolved": "17%"}}}, "atoms_in_the_cell": {"Al": 30, "Ba": 8, "O": 57, "Si": 2}, "density_g_per_cm3": 3.527, "youngs_modulus_gpa": 90.932, "mean_coordination": 4.95, "mean_bond_length_angstrom": 2.107, "formation_energy_ev_per_atom": -3.232, "static_dielectric_constant": 8.847, "refractive_index": 1.657, "tauc_gap_ev": 5.767, "bulk_modulus_gpa": 78.696, "shear_modulus_gpa": 34.775, "electronic_dielectric_constant": 2.699, "hse06_gap_between_levels_at_gamma_ev": 4.996, "failures": [], "structure_from_the_learned_potential": {"cubic_cell_side_angstrom": 11.064, "positions_angstrom": {"Al": [[9.906, 8.284, 5.043], [3.594, 1.733, 9.576], [6.401, 3.031, 8.473], [9.242, 7.81, 8.31], [7.901, 5.863, 2.23], [8.063, 9.639, 6.265], [3.087, 6.954, 7.069], [1.165, 4.757, 5.769], [7.235, 6.941, 10.373], [2.423, 6.647, 3.873], [9.44, 2.277, 10.122], [4.892, 5.586, 9.492], [7.291, 8.761, 1.603], [4.225, 3.403, 1.038], [7.375, 3.962, 10.847], [5.122, 8.548, 5.419], [1.325, 9.632, 4.27], [2.286, 1.633, 5.599], [1.077, 2.948, 8.273], [9.322, 2.94, 2.358], [9.474, 10.649, 3.256], [8.519, 10.74, 8.898], [10.484, 5.664, 3.667], [6.335, 3.468, 2.656], [5.593, 6.636, 3.479], [3.899, 1.625, 3.501], [2.247, 4.289, 10.737], [0.522, 1.147, 2.376], [1.634, 3.597, 2.99], [2.715, 0.357, 0.485]], "Ba": [[6.987, 0.754, 0.619], [10.403, 9.608, 0.378], [3.116, 7.527, 0.867], [9.223, 4.691, 7.494], [5.018, 9.401, 8.812], [4.761, 4.429, 5.804], [6.711, 1.216, 5.443], [1.134, 10.114, 7.663]], "O": [[7.798, 2.712, 9.524], [2.225, 1.714, 2.989], [9.687, 1.138, 2.494], [3.034, 0.051, 9.788], [5.096, 0.444, 3.009], [1.418, 5.685, 10.265], [6.528, 5.099, 3.169], [6.856, 3.318, 6.837], [5.442, 7.08, 10.261], [4.611, 3.125, 2.857], [6.336, 9.603, 6.109], [7.876, 6.865, 8.77], [3.306, 10.182, 1.622], [9.268, 4.832, 2.671], [8.964, 9.868, 4.741], [1.982, 11.015, 5.151], [8.403, 0.023, 7.17], [2.243, 2.925, 9.62], [7.672, 5.588, 0.462], [5.727, 9.518, 1.332], [1.69, 1.669, 7.249], [6.313, 4.563, 9.424], [4.036, 1.818, 5.237], [9.364, 0.574, 10.17], [9.792, 7.26, 3.655], [10.559, 2.913, 9.004], [8.349, 9.989, 2.14], [6.922, 10.577, 9.518], [0.399, 8.809, 5.529], [4.159, 5.843, 7.932], [2.428, 6.097, 5.602], [1.039, 0.653, 0.775], [6.984, 7.364, 2.588], [3.794, 8.475, 6.551], [0.067, 2.967, 2.568], [10.572, 5.11, 5.316], [2.026, 8.256, 3.412], [8.894, 3.08, 0.582], [1.855, 3.364, 4.869], [7.681, 2.564, 3.175], [9.661, 9.383, 8.86], [1.925, 7.478, 8.22], [3.916, 1.771, 0.339], [8.027, 8.216, 0.162], [4.96, 2.094, 8.618], [8.926, 8.079, 6.543], [3.99, 4.691, 10.756], [10.553, 6.739, 8.747], [3.937, 6.245, 3.045], [1.091, 4.445, 7.439], [4.784, 8.97, 3.704], [1.089, 8.194, 10.479], [1.191, 5.442, 3.271], [0.195, 10.47, 3.139], [2.461, 3.88, 1.39], [6.098, 3.37, 0.893], [5.626, 6.886, 5.184]], "Si": [[4.691, 10.024, 2.481], [0.942, 6.989, 9.416]]}}, "structure_relaxed_by_dft": {"cubic_cell_side_angstrom": 11.063, "positions_angstrom": {"Al": [[9.909, 8.275, 5.039], [3.583, 1.736, 9.588], [6.396, 3.033, 8.469], [9.235, 7.808, 8.308], [7.916, 5.868, 2.233], [8.072, 9.639, 6.265], [3.083, 6.941, 7.067], [1.175, 4.755, 5.772], [7.235, 6.936, 10.373], [2.431, 6.64, 3.865], [9.435, 2.287, 10.117], [4.89, 5.58, 9.488], [7.279, 8.762, 1.593], [4.228, 3.411, 1.042], [7.376, 3.967, 10.842], [5.128, 8.543, 5.425], [1.335, 9.628, 4.279], [2.291, 1.629, 5.612], [1.073, 2.961, 8.282], [9.325, 2.932, 2.352], [9.468, 10.645, 3.246], [8.507, 10.753, 8.884], [10.487, 5.654, 3.661], [6.344, 3.469, 2.65], [5.606, 6.63, 3.475], [3.901, 1.63, 3.496], [2.242, 4.295, 10.749], [0.521, 1.141, 2.381], [1.641, 3.59, 2.994], [2.71, 0.358, 0.493]], "Ba": [[6.969, 0.759, 0.617], [10.397, 9.624, 0.364], [3.133, 7.537, 0.859], [9.179, 4.701, 7.453], [5.001, 9.378, 8.824], [4.766, 4.428, 5.784], [6.702, 1.205, 5.421], [1.145, 10.1, 7.682]], "O": [[7.79, 2.708, 9.518], [2.23, 1.706, 2.979], [9.685, 1.128, 2.47], [3.036, 0.05, 9.794], [5.102, 0.449, 3.002], [1.402, 5.687, 10.284], [6.544, 5.097, 3.172], [6.848, 3.316, 6.827], [5.441, 7.071, 10.269], [4.62, 3.127, 2.861], [6.342, 9.597, 6.118], [7.862, 6.868, 8.762], [3.296, 10.185, 1.633], [9.27, 4.819, 2.673], [8.971, 9.863, 4.738], [1.995, 11.006, 5.164], [8.399, 0.04, 7.156], [2.235, 2.926, 9.632], [7.679, 5.589, 0.464], [5.708, 9.505, 1.32], [1.679, 1.673, 7.257], [6.315, 4.565, 9.421], [4.039, 1.81, 5.236], [9.345, 0.582, 10.162], [9.783, 7.25, 3.645], [10.548, 2.939, 9.0], [8.313, 10.0, 2.148], [6.907, 10.577, 9.504], [0.403, 8.802, 5.532], [4.161, 5.832, 7.926], [2.438, 6.091, 5.593], [1.033, 0.653, 0.772], [6.975, 7.361, 2.572], [3.797, 8.461, 6.556], [0.067, 2.956, 2.596], [10.585, 5.108, 5.313], [2.034, 8.254, 3.414], [8.886, 3.082, 0.579], [1.867, 3.36, 4.87], [7.687, 2.558, 3.172], [9.641, 9.389, 8.849], [1.932, 7.464, 8.224], [3.912, 1.77, 0.35], [8.033, 8.213, 0.16], [4.943, 2.121, 8.631], [8.931, 8.073, 6.54], [3.988, 4.69, 10.752], [10.548, 6.746, 8.747], [3.948, 6.238, 3.043], [1.122, 4.453, 7.443], [4.793, 8.978, 3.714], [1.1, 8.21, 10.475], [1.197, 5.438, 3.272], [0.196, 10.471, 3.155], [2.464, 3.882, 1.4], [6.094, 3.38, 0.89], [5.639, 6.883, 5.18]], "Si": [[4.689, 10.023, 2.484], [0.941, 6.987, 9.421]]}}, "run_times": ["melt and quench on the learned potential PET-MAD-S 1.6 (with VASP's single points, to correct its pressure), 6 runs (97 atoms): 3,511 to 10,864 s each on 4 vCPUs (AMD EPYC, Intel Xeon).", "r²SCAN+rVV10 relaxation in VASP, 6 runs (97 atoms): 221 to 686 s each on 16 vCPUs (AMD EPYC, Intel Xeon).", "r²SCAN response to a field in VASP, 4 runs (97 atoms): 1,077 to 2,407 s each on 16 vCPUs (AMD EPYC).", "r²SCAN+rVV10 force constants in VASP, 4 runs (97 atoms): 405 to 702 s each on 16 vCPUs (AMD EPYC, Intel Xeon).", "r²SCAN+rVV10 elastic constants in VASP, 6 runs (97 atoms): 728 to 1,331 s each on 16 vCPUs (AMD EPYC, Intel Xeon).", "HSE06 levels in VASP, 4 runs (97 atoms): 152 to 298 s each on 16 vCPUs (AMD EPYC).", "r²SCAN optical spectrum in VASP, 4 runs (97 atoms): 348 to 661 s each on 16 vCPUs (AMD EPYC, Intel Xeon)."]}